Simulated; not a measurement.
{"material": "Pnma PtGe(001) on Pm-3m ScRh₃(110)", "family": "joints between two conductors", "design": {"substrate": "ScRh3", "film": "PtGe", "fit": 1}, "method": "One abrupt interface between two stoichiometric slabs in vacuum, at 0 K, with the film strained to the substrate. Indices are on the axes of each space group's standard setting. Each crystal was relaxed beforehand in r²SCAN+rVV10 in VASP. The learned potential PET-MAD ranked its faces and endings, and with D3 chose the arrangement, and but for magnetic metals and some other magnets set the film's thinning and inner displacements and each slab's far face, which DFT holds as they are. r²SCAN+rVV10 in our DFT code (PAW, 480 eV, dipole correction) relaxed up to 6 Å on each side of the interface, and the same atoms of each slab alone, for up to three pairs of endings. The values are those of the pair with the highest work of separation less the cost of its two cuts, which is the potential's less what the bare slabs gain in DFT.", "check_against_measurements": {"summary": "The works were compared with published values for 30 pairs. The 6 pairs of solid elements, whose values rest on estimated surface energies, were 0.27 J/m² off (root mean square), but the 24 of a metal on a carbide, nitride or boride, mostly measured as liquid drops and then raised by 28% (the median by which the solid metals' calculated surface energies exceed their liquids' measured surface tensions), were 1.3 J/m² too high on average, and their differences hardly beat predicting none (1.15 against 1.26 J/m²). The work functions of 41 faces, nearly all of elements, were 0.31 eV off, and 0.11 eV too low on average. Works between other compounds, and the distance, are unchecked. About a fifth of the library was added after this comparison: most of its magnets, ordered alloys and semimetals, every crystal of over 24 atoms, and those with Pr, Nd or a noble gas.", "properties": {"work of separation": {"bar": "missed, with an error in a change of 1.18 J/m², against a bar of 0.45 and 1.44 for predicting no change", "least_change_taken_as_resolved": "1.45 J/m²"}, "contact potential": {"bar": "missed, with an error in a change of 0.41 eV, against a bar of 0.30 and 0.82 for predicting no change", "least_change_taken_as_resolved": "0.45 eV"}}}, "warnings": ["Nothing tests how far the two crystals would react in time, or whether this interface could be grown. Other faces, endings or oxygen contents can give very different values."], "substrate": {"formula": "ScRh3", "space_group": "Pm-3m", "lattice_lengths_A": [3.891, 3.891, 3.891], "face": "(110)", "cells_in_the_ending": 1, "outer_planes_before_relaxing": "Rh₂, ScRh at 1.4 Å, Rh₂ at 2.8 Å", "on_the_relaxed_bare_face": "each element's outermost atom lies at a depth of 0.0 Å for Rh and 1.2 Å for Sc", "bare_work_function_eV": 4.45}, "film": {"formula": "PtGe", "space_group": "Pnma", "lattice_lengths_A": [5.757, 3.713, 6.092], "face": "(001)", "cells_in_the_ending": 1, "outer_planes_before_relaxing": "Ge, Pt at 0.6 Å, Pt at 1.3 Å, Ge at 2.0 Å", "on_the_relaxed_bare_face": "each element's outermost atom lies at a depth of 0.0 Å for Ge and 1.0 Å for Pt", "note": "The lattice lengths are the unstrained crystal's, and the bare levels the strained film's.", "bare_work_function_eV": 4.85}, "fit": "1 cell of PtGe(001) on 1 of ScRh₃(110), with [010] along [001], in 21.4 Å² and 36 atoms; the film is strained by +4.8% and −4.4% in the plane and +0.6% along its normal", "values": {"work_of_separation_J_per_m2": 3.52, "shortest_distance_across_A": 2.46, "contact_potential_eV": 0.4}, "standard_errors": {"work_of_separation_J_per_m2": 0.01, "contact_potential_eV": 0.31, "shortest_distance_across_A": 0.06}, "definitions": {"work_of_separation_J_per_m2": "The energy to part the interface into two relaxed slabs, with the film still strained.", "shortest_distance_across_A": "The shortest distance between an atom of the substrate and one of the film.", "contact_potential_eV": "The film's work function less the substrate's, on the bare faces that join.", "standard_errors": "Rough allowances for tied endings, a field in a slab, charge in r²SCAN's bands or a semimetal's gap on the k-mesh. They aren't statistical, and leave out the method's own error."}, "search": ["the learned potential PET-MAD, with D3's dispersion, relaxed 32 placings of 2 pairs of endings, and has a work of separation of 3.68 J/m² for this one", "ScRh₃ ends, before relaxing and in one cell of its face, in Rh₂, ScRh at 1.4 Å, Rh₂ at 2.8 Å", "PtGe ends, before relaxing and in one cell of its face, in Ge, Pt at 0.6 Å, Pt at 1.3 Å, Ge at 2.0 Å"], "other_endings": ["in the same DFT with ScRh₃ ending in ScRh, Rh₂ at 1.4 Å, ScRh at 2.8 Å, which ranks 0.02 J/m² behind: contact potential +1.02 eV and work of separation 3.50 J/m², with a bare work function of 3.83 eV for ScRh₃ and Ge–Rh nearest across (its joined cell's furthest atom, of Ge, moved 0.41 Å)", "another pair of endings ties with the first, in this ranking or in the potential's alone, so its values could have come first"], "bonding": "shortest distance across 2.46 Å (Ge–Rh, the film's atom first); contacts within 1.17 times their covalent radii and 0.7 Å of both atoms' shortest: Ge–Rh 23.4 per nm² at 2.46–2.64 Å, Pt–Rh 18.7 per nm² at 2.60–3.14 Å", "structure": {"cell_A": [[3.891, 0.0, 0.0], [0.0, 5.503, 0.0], [0.0, 0.0, 38.4]], "symbols": "Sc Rh Rh Rh Sc Rh Rh Rh Sc Rh Rh Rh Sc Rh Rh Rh Sc Rh Rh Rh Ge Pt Pt Ge Ge Pt Pt Ge Ge Pt Pt Ge Ge Pt Pt Ge", "substrate_atoms": 20, "positions_from_the_learned_potential_A": [[0.01, 2.75, 6.79], [0.0, 5.5, 6.82], [1.95, 4.14, 8.06], [1.95, 1.36, 8.06], [0.0, 0.0, 9.48], [0.0, 2.75, 9.41], [1.95, 1.38, 10.81], [1.95, 4.12, 10.81], [0.0, 2.75, 12.19], [0.0, 0.0, 12.19], [1.95, 4.13, 13.56], [1.95, 1.38, 13.56], [0.0, 0.01, 14.91], [0.0, 2.75, 14.94], [1.94, 1.38, 16.31], [1.95, 4.12, 16.32], [3.89, 2.77, 17.71], [3.89, 5.49, 17.63], [1.94, 4.15, 19.1], [1.94, 1.36, 19.05], [1.93, 4.17, 31.61], [3.87, 2.64, 30.8], [3.87, 5.37, 30.53], [1.92, 1.43, 29.83], [3.87, 3.74, 28.57], [1.92, 5.32, 27.86], [1.93, 2.57, 27.38], [3.87, 0.93, 26.65], [1.92, 4.25, 25.49], [3.87, 2.64, 24.82], [3.87, 5.4, 24.28], [1.93, 1.5, 23.55], [3.88, 3.68, 22.42], [1.94, 5.35, 21.69], [1.93, 2.62, 21.35], [3.89, 0.17, 20.04]], "relaxed_positions_A": [[0.01, 2.75, 6.79], [0.0, 5.5, 6.82], [1.95, 4.14, 8.06], [1.95, 1.36, 8.06], [0.0, 0.0, 9.48], [0.0, 2.75, 9.41], [1.95, 1.38, 10.81], [1.95, 4.12, 10.81], [0.0, 2.75, 12.19], [0.0, 0.0, 12.19], [1.95, 4.13, 13.56], [1.95, 1.38, 13.56], [-0.0, 0.01, 14.94], [-0.0, 2.76, 14.93], [1.95, 1.42, 16.32], [1.95, 4.11, 16.32], [3.89, 2.79, 17.73], [3.89, 5.52, 17.61], [1.94, 4.2, 19.1], [1.95, 1.37, 19.02], [1.93, 4.13, 31.6], [3.87, 2.6, 30.79], [3.87, 5.33, 30.52], [1.92, 1.39, 29.82], [3.87, 3.7, 28.56], [1.92, 5.28, 27.85], [1.93, 2.53, 27.37], [3.87, 0.89, 26.64], [1.93, 4.24, 25.48], [3.87, 2.58, 24.86], [3.87, 5.34, 24.2], [1.93, 1.49, 23.56], [3.87, 3.63, 22.4], [1.94, 5.3, 21.74], [1.93, 2.55, 21.33], [3.89, 0.19, 20.06]], "largest_force_eV_per_A": 0.033}, "run_times": ["structure search with the learned potential PET-MAD and D3 (36 atoms): 103 s on 16 vCPUs (AMD EPYC).", "r²SCAN+rVV10 relaxation of a slab in our DFT code, 5 runs (16 to 36 atoms): 17 to 76 s each on 16 vCPUs (AMD EPYC).", "r²SCAN+rVV10 single point of a slab in our DFT code, 5 runs (16 to 36 atoms): 12 to 75 s each on 16 vCPUs (AMD EPYC, Intel Xeon)."]}